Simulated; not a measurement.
{"what": "The passage of one Sc atom through monolayer 1H-MoSe₂ with a vacancy of one Mo and all its six Se neighbours.", "series": ["Metals through monolayer 1H-MoSe₂ with a vacancy of one Mo and all its six Se neighbours (the metal changes)", "Sc through openings in monolayer 1H-MoSe₂ (the opening changes)"], "method": "Plane-wave PAW DFT in our DFT code, with a smooth cutoff about 450 eV, Gaussian smearing of 0.01 eV, a dipole correction and a search for lower electronic states at each minimum and top. Structures, and every value that names no other method, are from r²SCAN+rVV10 on Γ alone, at its own lattice constant. The values of HSE06+rVV10, rev-vdW-DF2, RPBE are single points at those structures, and not their own minima or saddles. HSE06's rVV10 has our DFT code's own fitted damping. RPBE has no dispersion. Each value under energies includes the change that r²SCAN+rVV10 gave on a Γ-centred 3×3 k-mesh. The periodic cell is neutral, with one guest, and the sheet free-standing, with no substrate, metal film or field. Energies are static, with no zero-point or thermal terms, and with collinear spin and no spin–orbit coupling.", "search": "The learned potential PET-MAD-S 1.6 proposed the structures: it dropped the atom on up to ten spots of each face (or of one, where they're alike) and put it at 16 random places in the sheet, all within 3.9 Å of the defect's middle, and relaxed 1 way through, of which 1 had its minima relaxed in DFT. The minima and tops given here were then relaxed in r²SCAN+rVV10, with every atom free and the cell fixed, the tops by a climbing elastic band. The atom was also dropped into the widest channel in r²SCAN+rVV10 itself. The path is the lowest over all those hops, which may be joined through copies by symmetry. Hops that looked far lower than the highest weren't climbed. No path was tried on which the atom stays behind in place of one of the sheet's, so a lower route may exist. The landings and the path were chosen on the coarser k-mesh. In choosing the deepest minimum, one more within 0.15 eV of the lowest was also compared on the finer one.", "lab_check": "The barriers are unchecked, as we found no measured one for a metal's passage through a known opening. Against related measurements, mostly on supported sheets or bulk crystals, r²SCAN+rVV10 missed two of our marks. Taking a top under the free atom's energy plus 0.3 eV as passable, it gave 4 of 5 reported outcomes (3 of them inferred with DFT's help), but not the only one that was blocked, Au at bilayer silica. For K on graphene it gave a binding 46% (0.46 eV) stronger, and a height just over 7% lower, than those on graphite, against marks of 25% and 7%. It met our marks on 6 bond lengths in graphene's holes (1.2% off on average; 4 are EXAFS fits of N-doped carbon powders) and on adatoms' sites and magnetism (5 of 6 right, but not Co's site).", "known_errors": "The search can miss a lower path or minimum. A second one, with other random starts and twice the effort, moved 5 of 58 random cases' barriers by over 0.1 eV: one down by 0.4 eV (53%), and four up by 8 to 14%. Another learned potential led DFT to a barrier over 0.1 eV lower in 2 of 27 (by 4 to 5%), and to such a deeper minimum in 1 of 28 (by 7% of its binding). Cells about twice as large moved 10 barriers by 0.05 eV on average (1.5% of their mean, but 45% of the smallest), and their binding energies by up to 7%, though the cases that depend most on the k-mesh weren't among them. In 4 cases VASP, on the same structures, differed by up to 0.02 eV in the barrier (at most 8%) and up to 0.13 eV in the binding energy (29% of that one).", "definitions": "A minimum counts if the guest has pulled none of the sheet's atoms from its place and lies within 4.7 Å of the defect's axis, or else only where no other was found. A landing is the lowest such one that an atom dropped from that side relaxed into, which can lie within the sheet, or at which the proposed paths stopped at over 2.2 Å from the middle on that side, if the way from there has the same top. A barrier is the path's top over that landing, so it leaves out the energy to get away again afterwards. The binding energy is the free atom's and the empty sheet's, less that of the deepest minimum that counts, which needn't lie on the path. A height is over the sheet's middle plane, as that lies about the atom. The solid metal is hcp Sc.", "doubts": ["Some of these results are doubtful; see the notes after them."], "empty_sheet": {"cell": "Mo26Se48", "unstrained_lattice_constant_A": 3.304, "faces_are_alike": true, "widest_straight_channel_radius_to_the_nuclei_A": 3.23, "cell_moment_muB": {"r²SCAN+rVV10": 4.0, "HSE06+rVV10": 4.0, "rev-vdW-DF2": 0.01, "RPBE": 4.0}, "highest_filled_and_lowest_empty_level_from_the_upper_vacuum_eV": {"r²SCAN+rVV10": [-5.34, -5.01], "HSE06+rVV10": [-5.64, -4.82]}, "about": "This is the lowest form that was found from starts near the plain cut. One whose atoms have hopped to other sites could be lower.", "largest_move_as_the_opening_relaxed_A": 0.41}, "free_atom_moment_muB": {"r²SCAN+rVV10": 1.0, "HSE06+rVV10": 1.0, "rev-vdW-DF2": 1.0, "RPBE": 1.0}, "outcome": "A negative barrier means that those single points put the top's structure under the landing's, so that they show no barrier at that structure. In r²SCAN+rVV10 the cell's moment is 1 μB at the upper landing and 3 at the top, so the barrier assumes that the spin changes freely on the way. In r²SCAN+rVV10 the opening holds the atom 4.5 eV more tightly than the perfect sheet does, not counting the sheet's own gain, so getting away costs more than passing.", "energies": {"barrier_from_above_eV": {"r²SCAN+rVV10": 0.27, "HSE06+rVV10": 0.32, "rev-vdW-DF2": 0.06, "RPBE": -0.01}, "top_over_the_free_atom_eV": {"r²SCAN+rVV10": -6.8, "HSE06+rVV10": -6.39, "rev-vdW-DF2": -6.7, "RPBE": -6.3}, "top_over_the_solid_metal_eV": {"r²SCAN+rVV10": -2.61}, "deepest_minimum_over_an_adatom_on_the_perfect_sheet_eV": {"HSE06+rVV10": -5.1, "rev-vdW-DF2": -4.88, "RPBE": -4.99}, "top_over_an_adatom_on_the_perfect_sheet_eV": {"r²SCAN+rVV10": -4.8, "HSE06+rVV10": -4.78, "rev-vdW-DF2": -4.82, "RPBE": -5.0}}, "landing_from_above": {"height_A": 1.31, "nearest_neighbours_A": {"Se": [2.56, 2.62, 2.7], "Mo": [3.04, 3.23, 3.23]}, "guest_hirshfeld_moment_muB": 0.03, "guest_bader_charge_e": 1.64, "sheet_bonds_opened": ["Mo–Se from 2.65 to 4.00 Å", "Mo–Se from 2.65 to 3.76 Å"], "largest_move_of_a_sheet_atom_A": 1.33, "cell_moment_muB": {"r²SCAN+rVV10": 1.0, "HSE06+rVV10": 1.0, "rev-vdW-DF2": 1.0, "RPBE": 1.0}, "highest_filled_and_lowest_empty_level_from_the_upper_vacuum_eV": {"r²SCAN+rVV10": [-5.23, -4.89], "HSE06+rVV10": [-5.53, -4.82]}}, "top_of_the_path": {"height_A": -0.03, "nearest_neighbours_A": {"Se": [2.91, 2.96], "Mo": [2.93, 3.06, 3.12, 3.39]}, "guest_hirshfeld_moment_muB": 0.22, "guest_bader_charge_e": 1.59, "largest_move_of_a_sheet_atom_A": 0.66, "cell_moment_muB": {"r²SCAN+rVV10": 3.0, "HSE06+rVV10": 3.0, "rev-vdW-DF2": 3.0, "RPBE": 3.0}, "highest_filled_and_lowest_empty_level_from_the_upper_vacuum_eV": {"r²SCAN+rVV10": [-5.58, -5.27], "HSE06+rVV10": [-5.83, -5.26]}, "energy_of_bending_the_sheet_alone_eV": 1.22}, "path": {"about": "From above to below, in r²SCAN+rVV10, without the finer mesh. Energies count from the landing from above, and the images' include the smearing's entropy.", "steps": [{"minimum_eV": 0.0, "height_A": 1.31, "nearest_neighbours_A": {"Se": [2.56, 2.62, 2.7], "Mo": [3.04, 3.23, 3.23]}}, {"hop": "climbed", "top_eV": 0.09, "images_height_A": [1.31, 1.05, 1.0, 1.01, 0.92], "images_eV": [0.0, 0.07, 0.09, 0.08, 0.04], "images_cell_moment_muB": [1.0, 1.0, 3.0, 3.0, 3.0]}, {"minimum_eV": 0.04, "height_A": 0.92, "nearest_neighbours_A": {"Se": [2.64, 2.68, 2.76], "Mo": [3.23, 3.25, 3.27, 3.29, 3.41, 3.42]}}, {"hop": "climbed", "top_eV": 0.21, "images_height_A": [0.92, 0.6, 0.23, -0.03, -0.3, -0.58, -0.92], "images_eV": [0.04, 0.07, 0.04, 0.21, 0.06, 0.07, 0.04], "images_cell_moment_muB": [3.0, 3.0, 3.0, 3.0, 3.0, 3.0, 3.0]}, {"minimum_eV": 0.04, "height_A": -0.92, "nearest_neighbours_A": {"Se": [2.64, 2.68, 2.76], "Mo": [3.23, 3.25, 3.27, 3.29, 3.41, 3.42]}}, {"hop": "a copy of another by symmetry", "top_eV": 0.09, "images_height_A": [-0.92, -1.01, -1.0, -1.05, -1.31], "images_eV": [0.04, 0.08, 0.09, 0.07, 0.0], "images_cell_moment_muB": [3.0, 3.0, 3.0, 1.0, 1.0]}, {"minimum_eV": 0.0, "height_A": -1.31, "nearest_neighbours_A": {"Se": [2.56, 2.62, 2.7], "Mo": [3.04, 3.23, 3.23]}}], "crosses_this_far_from_the_axis_A": 0.4}, "structures": {"about": "Cartesian positions in Å, from r²SCAN+rVV10, of the guest and of 24 of the sheet's atoms about its way.", "cell": [[14.866, 8.583, 0.0], [-14.866, 8.583, 0.0], [0.0, 0.0, 17.0]], "empty": ["Mo 3.23 -0.29 0.00", "Se 4.89 -0.98 1.68", "Se 4.89 -0.98 -1.68", "Se -2.96 1.71 1.56", "Se -2.96 1.71 -1.56", "Mo -1.33 2.95 0.00", "Se -1.60 4.72 1.68", "Se -1.60 4.72 -1.68", "Mo 1.36 2.97 0.00", "Se 2.98 1.72 1.58", "Se 2.98 1.72 -1.58", "Se 1.60 4.74 1.69", "Se 1.60 4.74 -1.69", "Mo -1.89 -2.66 0.00", "Se 0.00 -3.44 1.58", "Se 0.00 -3.44 -1.58", "Mo 1.86 -2.65 0.00", "Se 3.29 -3.75 1.69", "Se 3.29 -3.75 -1.68", "Se -3.30 -3.76 1.69", "Se -3.30 -3.76 -1.69", "Se -4.89 -0.98 1.68", "Se -4.89 -0.98 -1.68", "Mo -3.22 -0.32 0.00"], "landing_from_above": ["Sc 0.15 -0.57 1.38", "Mo 3.08 -0.41 0.05", "Se 4.85 -0.97 1.65", "Se 4.80 -0.96 -1.70", "Se -1.80 1.06 1.70", "Se -2.96 1.72 -1.31", "Mo -1.18 3.03 0.11", "Se -1.59 4.79 1.74", "Se -1.56 4.72 -1.68", "Mo 1.19 3.00 0.09", "Se 2.05 1.18 1.81", "Se 2.94 1.74 -1.40", "Se 1.60 4.77 1.73", "Se 1.57 4.73 -1.67", "Mo -1.90 -2.66 0.00", "Se 0.00 -3.24 1.70", "Se -0.02 -3.47 -1.59", "Mo 1.86 -2.63 -0.04", "Se 3.30 -3.74 1.64", "Se 3.30 -3.73 -1.75", "Se -3.32 -3.77 1.68", "Se -3.32 -3.74 -1.72", "Se -4.87 -0.98 1.70", "Se -4.78 -0.97 -1.67", "Mo -3.09 -0.49 0.12"], "top_of_the_path": ["Sc 0.27 -0.35 -0.03", "Mo 3.33 -0.53 0.00", "Se 4.99 -1.08 1.73", "Se 4.99 -1.08 -1.73", "Se -2.86 1.64 1.63", "Se -2.86 1.64 -1.63", "Mo -1.30 2.92 0.00", "Se -1.58 4.75 1.68", "Se -1.58 4.75 -1.67", "Mo 1.15 2.93 0.00", "Se 2.62 1.44 1.59", "Se 2.58 1.42 -1.59", "Se 1.54 4.72 1.69", "Se 1.54 4.72 -1.68", "Mo -2.01 -2.47 0.00", "Se 0.05 -2.81 1.58", "Se 0.05 -2.78 -1.59", "Mo 2.15 -2.60 0.00", "Se 3.42 -3.78 1.74", "Se 3.43 -3.78 -1.74", "Se -3.34 -3.70 1.70", "Se -3.34 -3.70 -1.70", "Se -4.92 -1.02 1.68", "Se -4.92 -1.02 -1.68", "Mo -3.21 -0.36 0.00"]}, "notes_on_the_results": {"doubts": ["The finer k-mesh moved r²SCAN+rVV10's barrier from 0.21 to 0.27 eV, so it probably depends on the cell's size too."]}, "run_times": ["relaxation with r²SCAN+rVV10 in our DFT code (3 atoms): 7 s on 8 vCPUs (AMD EPYC).", "starting structures, relaxed by the learned potential PET-MAD-S 1.6 (74 atoms): 54 s on 4 vCPUs (AMD EPYC).", "r²SCAN+rVV10 relaxations in our DFT code, with searches for lower electronic states, 26 runs (74 to 75 atoms): 508 to 2,162 s each on 16 vCPUs (AMD EPYC).", "a search for resting places and paths, by the learned potential PET-MAD-S 1.6 (75 atoms): 180 s on 8 vCPUs (AMD EPYC).", "r²SCAN+rVV10 climbing elastic band in our DFT code, with a search for lower electronic states at its top, 2 runs (75 atoms): 1,918 to 1,972 s each on 16 vCPUs (AMD EPYC).", "single points in our DFT code, with searches for lower electronic states, by r²SCAN+rVV10, rev-vdW-DF2, RPBE, 5 runs (1 to 75 atoms): 42 to 2,775 s each on 16 vCPUs (AMD EPYC, Intel Xeon 6975P-C).", "HSE06+rVV10 single point in our DFT code, started from r²SCAN+rVV10's, with searches for lower electronic states, 3 runs (1 to 75 atoms): 17 to 170 s each on one H200.", "single points in our DFT code, with searches for lower electronic states, by r²SCAN+rVV10 (74 atoms): 985 s on 16 vCPUs (AMD EPYC).", "HSE06+rVV10 single point in our DFT code, started from r²SCAN+rVV10's, with searches for lower electronic states (74 atoms): 257 s on one H100.", "r²SCAN+rVV10 relaxation of the solid metal in our DFT code (2 atoms): 19 s on 8 vCPUs (AMD EPYC)."]}